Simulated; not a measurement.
{"film": "amorphous In–Sn–Zn oxide (In:Sn:Zn = 4:1:1)", "defect": "one added H", "series": "Added H atoms in amorphous In–Sn–Zn oxide (In:Sn:Zn = 4:1:1), from site to site", "method": "Plane-wave PAW DFT in our DFT code, at the one k-point (¼, ¼, ¼) and at the film's own fixed lattice. r²SCAN found the structures, with the middle of a smooth cutoff at 330 eV in the searches and then at 540 eV. HSE06, DD-PBE0 and HISS are single points at those structures, at 510 eV. DD-PBE0 has 1/ε∞ = 0.248 of exact exchange, by the film's calculated ε∞, and HISS is a double range-separated hybrid. An even number of electrons was relaxed without spin, and then tested for a lower magnetic state in r²SCAN, but in the hybrids only at saddles with a narrow gap. \"HSE06, relaxed\" is no single point, but has each structure converged again in HSE06. At each charge DFT relaxed starting structures about the site, and for a full shell that stayed there a learned potential proposed more. The lowest form at the site was taken, which needn't be the lowest in the cell. Where hops were searched, it then settled, step by step, into any lower minimum that it reaches with its electrons kept, either over less than 0.2 eV or, if that minimum is no hop away, by a way no higher than its lowest hop. Values are for the settled form unless they say otherwise. H was searched throughout one sphere, of radius 3.5 Å about an O, so its forms lie at different places. At +1 it's a hydroxyl. At −1 it was searched as H⁻ on metal, and separately as a hydroxyl beside two electrons that metals trap within 4.2 Å of the H, and a level takes the lower of those in each method unless it says otherwise. That second search mostly began by drawing two metals together as the O between them made way, or by making room for a lone pair on any Sn, Sb or Ge. It had no learned potential, hops or settling, so how fast its form arises is unknown, and charge 0 wasn't started from it. A hop moves an O or H by over 1.5 Å to another site, or changes what an H is bonded to. It keeps any trapped electrons at every minimum and saddle on its way, and in r²SCAN has a barrier back of at least 0.15 eV. Its barrier is r²SCAN's highest saddle over the start, with no zero-point energy or correction for images. Where it has several, those within 0.1 eV of that one were tested too, and some lower ones, as where its prefactor is large. Its rate adds the waiting time over any of them that lengthens the wait by a quarter or more in some method. An untested one may still be the slowest. A rate is along that one way, and counts no time in any minimum but the start. A hop's end may fall further. A single hop may be undone, so these aren't the activation energies of diffusion. Climbing-image nudged elastic bands (NEBs) ran towards the likeliest neighbouring minima. A saddle was sought at each hump, and any that converged was relaxed down both sides, until saddles, or NEBs with no hump, joined the two ends, or a few rounds had run. The lowest hops found are given, with each sort of end in turn. Rates are from harmonic transition-state theory with quantum modes and no thermal expansion, times Skodje and Truhlar's tunnelling factor for a parabolic barrier. A prefactor is one saddle's rate divided by exp(−barrier/kT), so it includes the zero-point energy, which the barrier leaves out. Every method's rate has r²SCAN's prefactor, in which any other mode within 15 cm⁻¹ of zero counts as 15. The modes are the whole cell's, at the lower cutoff. Structures and charges are r²SCAN's. A metal counts as bonded to O and to H within 2.65 and 2.45 Å for In, 2.6 and 2.35 Å for Sn and 2.5 and 2.25 Å for Zn. A bond to O is broken or made if it passes that by 0.15 Å on both sides. Coordinates are in Å from the O, the vacant site, the H or the middle of two H.", "film's_making": "The film is modelled by 6 cubic and periodic cells of 150 atoms, with no surface and no hydrogen of their own. They're fully oxidised (In at +3, Sn at +4, Zn at +2), so no cation dopes them, and they have no carriers. A learned potential cooled each from a melt, at 30 K/ps from 1,900 to 700 K, at no pressure. Its cations began mixed at random, and cells so small can't show whether they would separate. r²SCAN relaxed the cells to zero pressure, though a cube keeps a shear stress, mostly of 1 to 2 GPa, and aged them: it put a vacancy (neutral, and +2) or a proton at each O, or a hydride beside each metal atom, relaxed, undid that and relaxed again, and kept forms that were over 0.04 eV lower with no O–O or metal–metal bond. A wider search can still find lower ones. A sputtered or ALD film isn't made so, and its structure may differ.", "known_errors": "A random sample of defects was repeated, across some tens of amorphous oxides of In or Sn with various other cations. At the same structures, 55 r²SCAN barriers differed in VASP by 0.04 eV (root mean square; 5% of their mean). Against the RPA at the same structures, 227 barriers differed by 14% of their mean in r²SCAN, 8% in HSE06, 7% in DD-PBE0 and 18% in HISS (root mean squares). On average r²SCAN's were 7% lower, and HISS's 7% higher. The following tests are of the same methods in amorphous In–Ga–Zn oxides, and not in this film. At 34 sites r²SCAN's search was repeated with twice the effort and another seed. Of their 50 lowest barriers, 37 stayed within 0.05 eV. The rest moved by a median of 24%, and three several-fold, mostly as the defect began in another form. At the full cutoff and with opposite finite differences, 12 hops' r²SCAN prefactors moved by 0.08 of a decade (root mean square; 20%), but the harmonic approximation itself wasn't tested. Converged again in cells eight times as large, in r²SCAN at the lower cutoff, 61 barriers moved by 0.10 eV (root mean square; 12% of their mean), and most where the defect rearranges the film widely. Nine more had saddles whose filled level lay over r²SCAN's conduction edge or within 0.3 eV of it, and at least four of those ionised. Even with their electrons kept at the defect, the nine fell by 25% on average (17% in HSE06 at those structures), and two by over 75%. ", "lab_check": "Nothing that this method gives for defects in this film has been checked against measurements. Against six measured amorphous oxides with Sn or Mg, HSE06's gaps were on average 31% too narrow, and HISS's and DD-PBE0's 12 and 15% off (root mean squares). What follows is of the same method in oxides of In, Ga and Zn alone. We found no measurement of single hops in a film, or of H⁻'s, so only H⁺'s long-range diffusion was tested. For H⁺ in crystalline In₂O₃, HSE06's diffusivity at 450 °C was 6 times the measured one, within our bar of 30 times, but its activation energy was 44% (0.21 eV) too high, which misses our bar of 25%. In amorphous InGaZnO₄, HSE06's diffusivity (a geometric mean of eight cells) was off from four measured ones by a factor of 12 (from the logarithms' root mean square), within the bar of 30, being about 12 times too low at 100 °C and 19 times too high at 400. Its activation energy was 54% (0.44 eV) over the slope through those four, which misses the bar of 25%, and the other methods' were 46 to 68% over. The search was widened after the first comparison, in which HSE06 had a factor of 14 and 61%. The four are from one study, by way of a later paper's figure, of films rich in H whose ratio we took to be 1:1:1, and don't lie on one line: deuterium's slope up to 200 °C is 0.89 eV, and H's from 300 °C is 1.29. In crystalline ZnO, where we set no bar as measured slopes disagree, HSE06's diffusivity at 300 °C was about 85 times two measured ones, which traps may lower. Models of films' anneals and transistors' drift that were built on like calculations have missed their tests against measurements.", "cell": {"atoms": "In40 Sn10 Zn10 O90", "side_Å": 12.44, "film's_density_g/cm³": 6.72}, "site": "cell 4, site 140, an O that was chosen at random, apart from its cell's others", "charges": [{"charge": "+1", "start": {"hydrogen_is": "a hydroxyl", "hydrogen": [{"nearest_O_Å": 0.984, "next_O_Å": 1.72, "between_those_O_Å": 2.68, "nearest_O's_metals": "In at 2.13 Å (7 O), In at 2.17 Å (6 O)", "Bader_charge_e": 0.6}]}, "search": "18 relaxations at neighbouring places, 21 NEBs and 21 saddles", "hops": [{"hop": "the proton moves to another O", "saddles_on_the_way": 2, "at_the_highest": "H turns on its O", "H_moves_Å": [3.98], "film's_change": {"furthest_move": "O by 0.49 Å", "bonds_broken": "1 In–O", "bonds_made": "1 In–O"}, "saddle": {"its_unstable_mode_moves_most": "H", "hydrogen": [{"nearest_O_Å": 0.982, "next_O_Å": 1.87, "between_those_O_Å": 2.66, "nearest_O's_metals": "In at 2.22 Å (5 O), In at 2.24 Å (5 O), In at 2.40 Å (7 O)", "Bader_charge_e": 0.59}], "atoms_within_3.5_Å_of_the_moving_H_xyz": "H 0.00 0.00 0.00; O 0.01 -0.87 0.45; O 1.17 1.46 -0.13; O -0.99 1.19 -1.76; In 2.32 -0.22 0.44; Zn 0.98 0.88 -2.05; In -1.61 1.05 1.53; O 1.87 -0.81 -1.64; In 0.58 -2.48 -1.01; O -2.84 -0.05 0.03; In 0.01 -1.71 2.51; Sn -2.31 -0.28 -2.00; O -1.14 -2.11 -2.07; O -1.89 -0.80 2.50; O -0.02 1.92 2.69; O 1.97 -2.12 1.74; O -1.42 3.08 0.71", "imaginary_wavenumber_cm⁻¹": 120}, "end": {"hydrogen_is": "a hydroxyl", "hydrogen": [{"nearest_O_Å": 0.974, "next_O_Å": 2.14, "between_those_O_Å": 2.8, "nearest_O's_metals": "In at 2.20 Å (5 O), In at 2.20 Å (5 O), In at 2.56 Å (6 O)", "Bader_charge_e": 0.59}]}, "end_over_the_start_eV": {"r²SCAN": 0.63, "HSE06": 0.67, "DD-PBE0": 0.67, "HISS": 0.74, "HSE06, relaxed": 0.62}, "barrier_eV": {"r²SCAN": 0.86, "HSE06": 0.86, "DD-PBE0": 0.86, "HISS": 0.87, "HSE06, relaxed": 0.85}, "barrier's_range_across_methods": {"eV": 0.02, "percent_of_their_mean": 3}, "zero-point_change_eV": -0.03, "other_saddles_that_slow_it": [{"over_r²SCAN's_highest_eV": {"r²SCAN": -0.01, "HSE06": 0.02, "DD-PBE0": 0.02, "HISS": 0.07}, "imaginary_wavenumber_cm⁻¹": 472, "zero-point_change_eV": -0.12, "prefactor_THz": {"100 °C": 88.0, "250 °C": 34.0, "400 °C": 20.0}}], "rates": {"100 °C": {"prefactor_THz": 3.4, "log10_of_the_rate_per_second": {"r²SCAN": 0.8, "HSE06": 1.0, "DD-PBE0": 0.9, "HISS": 0.6, "HSE06, relaxed": 1.0}, "range_in_decades": 0.4, "H's_rate_over_D's": 1.2}, "250 °C": {"prefactor_THz": 3.0, "log10_of_the_rate_per_second": {"r²SCAN": 4.1, "HSE06": 4.2, "DD-PBE0": 4.1, "HISS": 3.9, "HSE06, relaxed": 4.2}, "range_in_decades": 0.3, "H's_rate_over_D's": 1.2}, "400 °C": {"prefactor_THz": 2.9, "log10_of_the_rate_per_second": {"r²SCAN": 5.9, "HSE06": 6.0, "DD-PBE0": 5.9, "HISS": 5.8, "HSE06, relaxed": 6.0}, "range_in_decades": 0.2, "H's_rate_over_D's": 1.2}}, "notes": ["Its rates, and H's over D's (in r²SCAN), count the other saddle given too, while the barrier and the prefactor beside them are those of r²SCAN's highest alone. A height over it is from single points at both saddles, as the search left them, with spin tested only at a narrow gap. Relaxed HSE06 takes HSE06's."]}, {"hop": "the proton moves to another O", "saddles_on_the_way": 2, "H_moves_Å": [1.54], "film's_change": {"furthest_move": "O by 0.84 Å", "move_over_0.5_Å": "3 O", "bonds_broken": "2 In–O and 1 Zn–O", "bonds_made": "1 In–O"}, "saddle": {"its_unstable_mode_moves_most": "H", "hydrogen": [{"nearest_O_Å": 1.161, "next_O_Å": 1.35, "between_those_O_Å": 2.49, "nearest_O's_metals": "Sn at 2.08 Å (6 O), Sn at 2.19 Å (6 O), In at 2.54 Å (6 O)", "Bader_charge_e": 0.61}], "atoms_within_3.5_Å_of_the_moving_H_xyz": "H 0.00 0.00 0.00; O -1.08 0.33 0.26; O 1.19 -0.62 -0.10; Sn -0.87 -0.31 2.24; O 0.44 2.39 -0.69; In 0.75 -1.45 -2.02; O -0.34 0.23 -2.64; O 1.00 0.53 2.54; O -0.36 -2.20 1.68; Sn -1.52 2.42 -0.18; In 2.65 0.26 1.31; In -2.71 -0.67 -1.41; O -1.30 -2.26 -1.77; In 1.68 -2.80 0.73; In 1.04 1.81 -2.62", "imaginary_wavenumber_cm⁻¹": 812}, "end": {"hydrogen_is": "a hydroxyl", "hydrogen": [{"nearest_O_Å": 0.982, "next_O_Å": 1.95, "between_those_O_Å": 2.86, "nearest_O's_metals": "In at 2.18 Å (6 O), In at 2.23 Å (5 O), In at 2.58 Å (7 O)", "Bader_charge_e": 0.61}]}, "end_over_the_start_eV": {"r²SCAN": 0.43, "HSE06": 0.42, "DD-PBE0": 0.42, "HISS": 0.4, "HSE06, relaxed": 0.43}, "barrier_eV": {"r²SCAN": 0.89, "HSE06": 0.91, "DD-PBE0": 0.91, "HISS": 0.98, "HSE06, relaxed": 0.92}, "barrier's_range_across_methods": {"eV": 0.09, "percent_of_their_mean": 10}, "zero-point_change_eV": -0.11, "rates": {"100 °C": {"prefactor_THz": 110.0, "log10_of_the_rate_per_second": {"r²SCAN": 2.1, "HSE06": 1.8, "DD-PBE0": 1.7, "HISS": 0.8, "HSE06, relaxed": 1.6}, "range_in_decades": 1.2, "H's_rate_over_D's": 4.1}, "250 °C": {"prefactor_THz": 39.0, "log10_of_the_rate_per_second": {"r²SCAN": 5.0, "HSE06": 4.8, "DD-PBE0": 4.8, "HISS": 4.2, "HSE06, relaxed": 4.7}, "range_in_decades": 0.9, "H's_rate_over_D's": 2.7}, "400 °C": {"prefactor_THz": 22.0, "log10_of_the_rate_per_second": {"r²SCAN": 6.7, "HSE06": 6.5, "DD-PBE0": 6.5, "HISS": 6.0, "HSE06, relaxed": 6.4}, "range_in_decades": 0.7, "H's_rate_over_D's": 2.2}}}, {"hop": "the proton moves to another O", "saddles_on_the_way": 1, "H_moves_Å": [1.61], "film's_change": {"furthest_move": "O by 0.52 Å", "move_over_0.5_Å": "1 O", "bonds_made": "1 In–O"}, "saddle": {"its_unstable_mode_moves_most": "H", "hydrogen": [{"nearest_O_Å": 1.125, "next_O_Å": 1.38, "between_those_O_Å": 2.43, "nearest_O's_metals": "Sn at 2.11 Å (6 O), In at 2.23 Å (7 O), In at 2.27 Å (6 O)", "Bader_charge_e": 0.62}], "atoms_within_3.5_Å_of_the_moving_H_xyz": "H 0.00 0.00 0.00; O 0.30 0.97 0.48; O -0.25 -0.76 -1.12; In 1.12 0.94 -1.60; O -1.59 -0.60 1.48; Sn -1.69 1.43 1.03; In 0.64 -2.63 -0.68; O 1.89 -2.01 0.94; O -0.69 1.72 -2.34; O -2.89 0.60 -0.53; O 2.27 -0.89 -1.90; In -2.90 -1.60 -0.05; In 1.12 2.74 1.63; Zn -0.63 -1.51 -3.07", "imaginary_wavenumber_cm⁻¹": 810}, "end": {"hydrogen_is": "a hydroxyl", "hydrogen": [{"nearest_O_Å": 0.977, "next_O_Å": 2.09, "between_those_O_Å": 2.67, "nearest_O's_metals": "In at 2.22 Å (6 O), In at 2.22 Å (6 O), Sn at 2.23 Å (6 O)", "Bader_charge_e": 0.61}]}, "end_over_the_start_eV": {"r²SCAN": 0.55, "HSE06": 0.61, "DD-PBE0": 0.61, "HISS": 0.68, "HSE06, relaxed": 0.61}, "barrier_eV": {"r²SCAN": 1.0, "HSE06": 1.09, "DD-PBE0": 1.1, "HISS": 1.22, "HSE06, relaxed": 1.08}, "barrier's_range_across_methods": {"eV": 0.23, "percent_of_their_mean": 21}, "zero-point_change_eV": -0.13, "rates": {"100 °C": {"prefactor_THz": 59.0, "log10_of_the_rate_per_second": {"r²SCAN": 0.3, "HSE06": -1.0, "DD-PBE0": -1.0, "HISS": -2.8, "HSE06, relaxed": -0.9}, "range_in_decades": 3.0, "H's_rate_over_D's": 3.9}, "250 °C": {"prefactor_THz": 18.0, "log10_of_the_rate_per_second": {"r²SCAN": 3.6, "HSE06": 2.7, "DD-PBE0": 2.7, "HISS": 1.4, "HSE06, relaxed": 2.8}, "range_in_decades": 2.2, "H's_rate_over_D's": 2.6}, "400 °C": {"prefactor_THz": 9.7, "log10_of_the_rate_per_second": {"r²SCAN": 5.5, "HSE06": 4.8, "DD-PBE0": 4.8, "HISS": 3.8, "HSE06, relaxed": 4.9}, "range_in_decades": 1.7, "H's_rate_over_D's": 2.1}}}]}, {"charge": "−1", "start": {"hydrogen_is": "H on metal", "hydrogen": [{"nearest_O_Å": 2.26, "its_metals": "Sn at 1.73 Å (5 O), Zn at 1.73 Å (4 O)", "Bader_charge_e": -0.38}]}, "search": "22 relaxations at neighbouring places, 12 NEBs and 24 saddles", "ionising": "It can give electrons to the conduction band, as it becomes a hydroxyl. In r²SCAN the lowest such way found has its top 0.49 eV over the start. That is only an upper bound, and has no rate, since the band lies well over its true edge at this k-point. That way is lower than any hop that was found at this charge, so in r²SCAN it would probably ionise first.", "hops": [{"hop": "H moves among the metals", "saddles_on_the_way": 1, "H_moves_Å": [2.35], "film's_change": {"furthest_move": "O by 0.49 Å", "bonds_broken": "2 In–O", "bonds_made": "2 In–O"}, "saddle": {"its_unstable_mode_moves_most": "H", "hydrogen": [{"nearest_O_Å": 2.428, "its_metals": "Zn at 1.62 Å (4 O)", "Bader_charge_e": -0.34}], "atoms_within_3.5_Å_of_the_moving_H_xyz": "H 0.00 0.00 0.00; Zn -0.63 0.84 1.22; O 0.25 -0.69 2.31; O -0.70 2.37 -0.27; O -0.78 0.56 -2.46; Zn -2.15 1.30 -0.99; O 2.25 1.67 -1.09; In 0.17 -1.35 -2.77; Sn 2.37 1.74 0.96; In 0.52 2.41 -1.98; O 3.06 -0.13 0.85; O 2.07 -1.48 -1.95; O -1.10 -2.56 -1.68; Zn 2.00 -1.67 1.96; O -2.64 1.27 1.47; O -3.36 -0.21 -0.54", "imaginary_wavenumber_cm⁻¹": 311}, "end": {"hydrogen_is": "H on metal", "hydrogen": [{"nearest_O_Å": 2.484, "its_metals": "Zn at 1.67 Å (4 O), Zn at 1.90 Å (4 O)", "Bader_charge_e": -0.4}]}, "end_over_the_start_eV": {"r²SCAN": 0.72, "HSE06": 0.75, "DD-PBE0": 0.76, "HISS": 0.76, "HSE06, relaxed": 0.76}, "barrier_eV": {"r²SCAN": 0.93, "HSE06": 1.02, "DD-PBE0": 1.03, "HISS": 1.09, "HSE06, relaxed": 1.01}, "barrier's_range_across_methods": {"eV": 0.16, "percent_of_their_mean": 16}, "zero-point_change_eV": -0.06, "rates": {"100 °C": {"prefactor_THz": 21.0, "log10_of_the_rate_per_second": {"HSE06": -0.5, "DD-PBE0": -0.5, "HISS": -1.5, "HSE06, relaxed": -0.3}, "range_in_decades": 1.1, "H's_rate_over_D's": 2.1}, "250 °C": {"prefactor_THz": 15.0, "log10_of_the_rate_per_second": {"HSE06": 3.3, "DD-PBE0": 3.3, "HISS": 2.6, "HSE06, relaxed": 3.4}, "range_in_decades": 0.8, "H's_rate_over_D's": 1.7}, "400 °C": {"prefactor_THz": 12.0, "log10_of_the_rate_per_second": {"HSE06": 5.4, "DD-PBE0": 5.4, "HISS": 4.9, "HSE06, relaxed": 5.5}, "range_in_decades": 0.6, "H's_rate_over_D's": 1.6}}, "notes": ["At the saddle, in r²SCAN, the highest filled level lies over the conduction edge or within 0.3 eV of it, so in a larger cell the band may take its electrons.", "At the end, in r²SCAN, the highest filled level lies over the conduction edge or within 0.3 eV of it, so in a larger cell the band may take its electrons."]}]}], "note_on_the_runs": "A run of rough relaxations has up to four, with the time of all and the steps of the longest.", "run_times": ["rough r²SCAN relaxations of a search, in our DFT code, 11 runs (151 atoms): 341 to 2,165 s each on 4 vCPUs (AMD EPYC, Intel Xeon).", "rough r²SCAN bands, with their saddles and descents, in our DFT code, 33 runs (151 atoms): 217 to 4,206 s each on 4 vCPUs (AMD EPYC, AMD EPYC 9755, Intel Xeon).", "r²SCAN saddle search and single point, in our DFT code, 5 runs (151 atoms): 154 to 317 s each on 8 vCPUs (AMD EPYC, AMD EPYC 9755, Intel Xeon).", "single points in HSE06, DD-PBE0, HISS, with the search for lower states, in our DFT code, 7 runs (151 atoms): 37 to 109 s each on one H100.", "HSE06 saddle search and single point, in our DFT code, 4 runs (151 atoms): 27 to 30 s each on one H100.", "r²SCAN relaxation and single point, in our DFT code, 4 runs (151 atoms): 124 to 499 s each on 8 vCPUs (AMD EPYC, Intel Xeon).", "HSE06 relaxation and single point, in our DFT code, 4 runs (151 atoms): 21 to 26 s each on one H100.", "the whole cell's rough r²SCAN force constants, by finite differences, in our DFT code, 7 runs (151 atoms): 159 to 260 s each on one H100.", "single points in HSE06, DD-PBE0, HISS, with the search for lower states, in our DFT code (151 atoms): 539 s on 16 vCPUs (AMD EPYC).", "single points in r²SCAN, HSE06, DD-PBE0, HISS, with the search for lower states, in our DFT code, 2 runs (151 atoms): 53 to 66 s each on one H100."]}